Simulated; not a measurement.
{"formula": "ScHfPSe", "space_group": "R3m", "property": "Bader charges", "method": {"name": "r²SCAN, with Bader's analysis of the density", "program": "our DFT code", "known_error": "In our tests on over 100 crystals, our DFT code's and VASP's mean charges of an element differed by 0.01 e in the median, and by about 0.3 e at most, in perchlorates, where our DFT code's match a calculation with all the electrons."}, "notes": ["A Bader charge is not an oxidation state: in a salt it's usually smaller, and in an alloy it also counts how the atoms share the space.", "Our own script averages the atoms' charges, and gives any maximum of the density on a bond between two like atoms of a non-metal or metalloid to those atoms.", "Electrons between the atoms, as in an electride, count as an atom's unless the density has a maximum there.", "The values leave out spin–orbit coupling."], "values": {"mean_charges_e": {"Sc": 1.55, "Hf": 1.79, "P": -1.99, "Se": -1.35}, "mean_basin_volumes_Å3": {"Sc": 11.8, "Hf": 13.7, "P": 24.5, "Se": 27.4}}, "structure": {"cell": {"a": 3.7, "c": 19.572}, "sites": [["Sc", "3a", 0, 0, 0], ["Hf", "3a", 0, 0, 0.1898], ["P", "3a", 0, 0, 0.5933], ["Se", "3a", 0, 0, 0.7649]], "relaxed_in": "r²SCAN", "starting_structure": "a calculated one from the Alexandria database"}, "ground_state": {"method": "r²SCAN", "program": "our DFT code", "energy_above_hull_meV_per_atom": 101, "magnetic_order": "none"}, "run_times": {"this_property": ["Our DFT code, r²SCAN single point with Bader charges (4 atoms, 2,916 k-points): 30 s on 4 vCPUs (AMD EPYC)."]}}